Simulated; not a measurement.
{"formula": "Sc2Pd2BiSb", "space_group": "Pm", "property": "relaxed structure and formation energy", "method": {"name": "r²SCAN", "program": "dft", "known_error": "On compounds other than oxides and halides in our tests, it missed measured formation enthalpies by 0.06 eV per atom and volumes by 1.6% on average. Its competing phases and elements may have used any of our builds. Put on one zero, their energies agreed within 0.13 meV per atom in nine of ten, but about one magnetic run in fifty ended in another state."}, "notes": ["A learned potential took the relaxation's first steps, and DFT finished it. No distortion of lower symmetry was looked for, except any that an order of spins or orbitals brings, so the crystal may be unstable against one.", "The values with spin–orbit coupling rest on a further run, with no atom moved. All the others leave it out. In our tests on four compounds of Pb, formation energies lay 0.12 eV per atom below measured enthalpies on average without the coupling, and 0.03 below with it.", "The hull is built from a list of measured and predicted phases of these elements, in the same method. Most of those were relaxed by a learned potential and then loosely by DFT, which in a few left the potential's cell as it was.", "In our tests the cohesive energies of 22 transition metals missed by 0.4 eV per atom on average, and a compound carries its elements' errors in proportion.", "Without spin–orbit coupling, which lowers free atoms of Tl, Pb, Bi and Po, the cohesive energy is too high.", "A label such as Sc1 counts that element's sites, in the structure's order.", "Our list of phases has no other structure of this formula, so none was compared.", "Its band edges weren't searched for again with spin–orbit coupling, so its gap with that may be too wide. Its two gaps alone don't show whether spin–orbit coupling has inverted the bands.", "Without spin–orbit coupling, the gap in r²SCAN of a compound of Pb, Bi or Po can be far wider than the real one, as it is in PbTe and Bi₂Te₃."], "caution": "Some of these results are doubtful; see the notes after them.", "structure": {"cell": {"a": 11.093, "b": 4.527, "c": 11.1, "beta": 109.48}, "sites": [["Sc", "1a", 0, 0, 0], ["Sc", "1a", 0.2469, 0, 0.751], ["Sc", "1a", 0.4964, 0, 0.4941], ["Sc", "1a", 0.7498, 0, 0.2487], ["Sc", "1b", 0.1231, 0.5, 0.3705], ["Sc", "1b", 0.3723, 0.5, 0.1233], ["Sc", "1b", 0.626, 0.5, 0.8759], ["Sc", "1b", 0.8717, 0.5, 0.6233], ["Pd", "1a", 0.2441, 0, 0.9992], ["Pd", "1a", 0.4985, 0, 0.7486], ["Pd", "1a", 0.7424, 0, 0.4928], ["Pd", "1a", 0.9993, 0, 0.2441], ["Pd", "1b", 0.1223, 0.5, 0.6289], ["Pd", "1b", 0.3721, 0.5, 0.3668], ["Pd", "1b", 0.6293, 0.5, 0.1289], ["Pd", "1b", 0.8788, 0.5, 0.879], ["Bi", "1a", 0.4985, 0, 0.9997], ["Bi", "1a", 0.7491, 0, 0.7482], ["Bi", "1a", 0.9977, 0, 0.4976], ["Bi", "1b", 0.3723, 0.5, 0.6217], ["Sb", "1a", 0.2481, 0, 0.2478], ["Sb", "1b", 0.1237, 0.5, 0.8748], ["Sb", "1b", 0.6223, 0.5, 0.3727], ["Sb", "1b", 0.8745, 0.5, 0.1242]], "relaxed_in": "r²SCAN", "before_relaxation": {"source": "a calculated one from the Open Quantum Materials Database", "space_group": "Pm", "cell": {"a": 11.145, "b": 4.548, "c": 11.15, "beta": 109.47}, "sites": [["Sc", "1a", 0, 0, 0], ["Sc", "1a", 0.247, 0, 0.7513], ["Sc", "1a", 0.4968, 0, 0.494], ["Sc", "1a", 0.7499, 0, 0.2486], ["Sc", "1b", 0.1232, 0.5, 0.37], ["Sc", "1b", 0.372, 0.5, 0.1233], ["Sc", "1b", 0.6264, 0.5, 0.8764], ["Sc", "1b", 0.8721, 0.5, 0.6235], ["Pd", "1a", 0.2437, 0, 0.9996], ["Pd", "1a", 0.4989, 0, 0.7489], ["Pd", "1a", 0.7428, 0, 0.4927], ["Pd", "1a", 0.9993, 0, 0.2436], ["Pd", "1b", 0.1226, 0.5, 0.6291], ["Pd", "1b", 0.3725, 0.5, 0.3667], ["Pd", "1b", 0.6291, 0.5, 0.1293], ["Pd", "1b", 0.8794, 0.5, 0.8794], ["Bi", "1a", 0.4981, 0, 0.9998], ["Bi", "1a", 0.7496, 0, 0.7482], ["Bi", "1a", 0.9981, 0, 0.4972], ["Bi", "1b", 0.3726, 0.5, 0.6215], ["Sb", "1a", 0.2482, 0, 0.248], ["Sb", "1b", 0.1239, 0.5, 0.8749], ["Sb", "1b", 0.6227, 0.5, 0.3729], ["Sb", "1b", 0.8744, 0.5, 0.1242]]}}, "values": {"formation_energy_eV_per_atom": -1.024, "energy_above_hull_meV_per_atom": 1, "cohesive_energy_eV_per_atom": 4.54, "band_gap_eV": 0.28, "gap_is_direct": true, "least_direct_gap_eV": 0.28, "density_g_per_cm3": 8.01, "volume_Å3_per_atom": 21.9, "magnetic_order": "none", "formation_energy_with_spin_orbit_eV_per_atom": -1.0, "band_gap_with_spin_orbit_eV": 0.21, "least_direct_gap_with_spin_orbit_eV": 0.21, "dimensions_of_bonding": 3, "is_polar": true, "nearest_neighbours_Å": {"Sc–Pd": 2.7, "Pd–Sb": 2.72, "Pd–Bi": 2.78}, "neighbours": {"Sc1": "4 Pd (2 at 2.71 and 2 at 2.74 Å), 5 Sb (1 at 3.18 and 4 at 3.20 Å) and 1 Bi at 3.22 Å", "Sc2": "4 Pd (2 at 2.76, 1 at 2.77 and 1 at 2.80 Å), 2 Sb at 3.18 Å and 4 Bi (1 at 3.21, 1 at 3.22 and 2 at 3.23 Å)", "Sc3 and Sc5": "4 Pd at 2.73 to 2.87 Å, 3 Sb at 3.17 to 3.19 Å and 3 Bi at 3.21 to 3.25 Å", "Sc4 and Sc6": "4 Pd at 2.70 to 2.83 Å, 2 Bi at 3.18 to 3.20 Å and 4 Sb at 3.18 to 3.21 Å", "Sc7": "4 Pd (3 at 2.79 and 1 at 2.80 Å), 1 Sb at 3.18 Å and 5 Bi (4 at 3.21 and 1 at 3.25 Å)", "Sc8": "4 Pd (1 at 2.76 and 3 at 2.81 Å), 4 Bi (2 at 3.19 and 2 at 3.21 Å) and 2 Sb at 3.20 and 3.22 Å", "Pd1, Pd4 and Pd6": "4 Sc at 2.70 to 2.79 Å, 3 Sb at 2.74 to 2.75 Å and 1 Bi at 2.82 to 2.83 Å", "Pd2": "4 Bi (3 at 2.78 and 1 at 2.79 Å) and 4 Sc (2 at 2.79, 1 at 2.80 and 1 at 2.82 Å)", "Pd3, Pd7 and Pd8": "4 Sc at 2.73 to 2.83 Å, 2 Sb at 2.73 to 2.74 Å and 2 Bi at 2.81 to 2.82 Å", "Pd5": "1 Sb at 2.72 Å, 4 Sc (3 at 2.76 and 1 at 2.87 Å) and 3 Bi at 2.80 Å", "Bi1, Bi2, Bi3 and Bi4": "4 Pd at 2.78 to 2.83 Å and 6 Sc at 3.18 to 3.25 Å", "Sb1, Sb2, Sb3 and Sb4": "4 Pd at 2.72 to 2.75 Å and 6 Sc at 3.17 to 3.22 Å"}, "lowest_mixture_of_other_formulas": [{"formula": "ScPdBi", "space_group": "F-43m", "share_of_atoms": 0.5, "formation_energy_eV_per_atom": -0.909, "structure_is_from": "the Materials Project"}, {"formula": "ScPdSb", "space_group": "F-43m", "share_of_atoms": 0.5, "formation_energy_eV_per_atom": -1.141, "structure_is_from": "the Materials Project"}], "energy_above_that_mixture_meV_per_atom": 1}, "notes_on_the_results": {"notes": ["With a gap as narrow as this crystal's, r²SCAN can put the wrong valley lowest, as it does in Ge.", "The formation energy is relative to hcp Sc (ferromagnetic in r²SCAN, unlike the real metal; the moments lower that metal by about 40 meV per Sc atom), fcc Pd (ferromagnetic in r²SCAN, unlike the real metal; the moments lower that metal by about 10 meV per Pd atom), rhombohedral Bi and rhombohedral Sb.", "The relaxed crystal is itself among the listed phases, one from OQMD.", "No moments survive from a start with parallel spins.", "The band gap is direct, at Γ. The conduction bands are as low at the zone-boundary point k = (0, 0.5, 0), to within 0.01 eV. Here k is in the reciprocal axes of the conventional cell."]}, "run_times": {"relaxation_and_ground_state": ["The learned potential PET-MAD, first guess at the structure, which DFT may not use (24 atoms): 18 s on 4 vCPUs (Intel Xeon).", "r²SCAN single point, 3 runs (24 atoms): from 28 s (24 k-points, light settings) to 56 s (16 k-points, spin-polarised) on 4 vCPUs (AMD EPYC), summing to 2.0 min.", "r²SCAN single point, 3 runs (24 atoms): from 14 s (24 k-points, spin-polarised, light settings) to 33 s (96 k-points) on 16 vCPUs (AMD EPYC), summing to 70 s.", "r²SCAN relaxation (24 atoms, 40 k-points, 4 steps): 24 s on 16 vCPUs (AMD EPYC).", "r²SCAN single point with band energies, 3 runs (24 atoms, 48 k-points): from 18 s (bands at 5 k-points) to 64 s (bands at 100 k-points) on 16 vCPUs (AMD EPYC), summing to 1.8 min.", "r²SCAN+SOC single point with band energies (24 atoms, 24 k-points, bands at 13 k-points): 76 s on 16 vCPUs (AMD EPYC).", "Together these used 83 vCPU-minutes."]}}